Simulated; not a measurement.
{"formula": "ReGaSi", "space_group": "P4/nmm", "property": "elastic stiffness", "method": {"name": "r²SCAN, from the stresses under strains of about 1% with the atoms relaxed, at 0 K", "program": "dft", "known_error": "In our tests of r²SCAN on semiconductors and insulators without moments, the bulk modulus was typically 6% from the measured one (167 crystals), and the shear modulus 4%, mostly too high (57)."}, "notes": ["The constants are the independent ones, in Voigt's notation, with x along a and y in the plane of a and b.", "The first three moduli are a polycrystal's, as Hill's means of Reuss's and Voigt's bounds, and they give the sound speeds and the Debye temperature. The hydrostatic bulk modulus is a single crystal's, in the limit of zero pressure. The minimum conductivity is Cahill's estimate of what vibrations alone would carry in the same solid fully disordered, at high temperature, and isn't the crystal's.", "An elastically stable crystal can still have unstable vibrations.", "The values leave out spin–orbit coupling.", "The remaining notes are on the crystal's structure and ground state.", "In an intermetallic compound, boride, carbide or silicide of a transition metal, the gap in r²SCAN can be too wide as well as too narrow."], "values": {"bulk_modulus_GPa": 221, "shear_modulus_GPa": 171, "young_modulus_GPa": 408, "poisson_ratio": 0.19, "elastically_stable": true, "elastic_constants_GPa": {"C11": 416, "C12": 130, "C13": 117, "C33": 428, "C44": 191, "C66": 180}, "density_g_per_cm3": 11.6, "hydrostatic_bulk_modulus_GPa": 221, "bulk_modulus_bounds_GPa": [221, 221], "shear_modulus_bounds_GPa": [170, 172], "universal_anisotropy_index": 0.07, "bulk_over_shear_modulus": 1.29, "young_moduli_along_x_y_z_GPa": [359, 359, 378], "linear_compressibilities_along_x_y_z_per_TPa": [1.51, 1.51, 1.51], "longitudinal_sound_speed_km_per_s": 6.23, "transverse_sound_speed_km_per_s": 3.85, "mean_sound_speed_km_per_s": 4.24, "debye_temperature_K": 529, "minimum_lattice_thermal_conductivity_W_per_m_K": 1.4}, "structure": {"origin_choice": 2, "cell": {"a": 3.189, "c": 8.026}, "sites": [["Re", "2c", 0.25, 0.25, 0.2299], ["Ga", "2c", 0.25, 0.25, 0.5858], ["Si", "2c", 0.25, 0.25, 0.9151]], "relaxed_in": "r²SCAN", "starting_structure": "a calculated one from the Materials Cloud three-dimensional crystals database, as copied in the data set Massive Atomic Diversity"}, "ground_state": {"method": "r²SCAN", "program": "dft", "energy_above_hull_meV_per_atom": 0, "magnetic_order": "none"}, "run_times": {"this_property": ["r²SCAN relaxation in a fixed cell for the elastic constants, 4 runs (6 atoms, 3,969 k-points): from 49 s (5 steps) to 68 s (4 steps) on 16 vCPUs (AMD EPYC), summing to 4.0 min."]}}